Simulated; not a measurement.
{"formula": "Mg2Ag5In2", "space_group": "Amm2", "property": "plasma frequency and Fermi velocity", "method": {"name": "r²SCAN", "program": "The DFT code and BoltzTraP2 26.3.1", "known_error": "In our tests on 28 metals, its plasma frequencies missed the measured ones by 13% in the median and were mostly too high, most of all in the magnets Fe and FeSn, at 1.7 and 2.6 times the measured."}, "notes": ["BoltzTraP2 interpolated the bands from 207 irreducible k-points. The sums over the Fermi surface are at 300 K, without spin–orbit coupling. The plasma frequency is Drude's, unscreened. All electrons are taken to have one mean free path λ, which isn't calculated. Correlations that make electrons heavier are left out."], "caution": "The crystal's structure or ground state is in some doubt; see the notes after the results.", "structure": {"cell": {"a": 8.613, "b": 4.742, "c": 8.257}, "sites": [["Mg", "4c", 0.3154, 0, 0], ["Ag", "2a", 0, 0, 0.0043], ["Ag", "4c", 0.1682, 0, 0.6686], ["Ag", "4c", 0.3366, 0, 0.3328], ["In", "2a", 0, 0, 0.3367], ["In", "2b", 0.5, 0, 0.6661]], "relaxed_in": "r²SCAN", "starting_structure": "a calculated one from the Alexandria database"}, "values": {"plasma_frequency_eV": 6.3, "rms_fermi_velocity_1e5_m_per_s": 13.0, "resistivity_times_mean_free_path_1e-16_ohm_m2": 16.4, "lowest_plasma_frequency_eV": 5.22, "highest_plasma_frequency_eV": 6.78, "resistivity_times_mean_free_path_along_best_axis_1e-16_ohm_m2": 14.4, "resistivity_times_mean_free_path_along_worst_axis_1e-16_ohm_m2": 22.8}, "ground_state": {"method": "r²SCAN", "program": "dft", "energy_above_hull_meV_per_atom": 53, "magnetic_order": "none"}, "notes_on_the_results": {"notes": ["The plasma frequency is 6.78 eV along b, 6.77 along c and 5.22 along a, with a root mean square of 6.30. On their own k-mesh, these sums have 0.17 states per eV and atom at the Fermi level.", "The resistivity times λ is 14.4 × 10⁻¹⁶ Ω m² along b, 14.4 along c and 22.8 along a, with a harmonic mean of 16.4.", "The remaining notes are on the crystal's structure and ground state.", "The crystal's relaxation moved far from the starting structure.", "The crystal's structure is within 0.1 Å of space group P-6m2."]}, "run_times": {"this_property": ["r²SCAN single point with band energies (9 atoms, 288 k-points, bands at 93 k-points): 33 s on 4 vCPUs (AMD EPYC).", "r²SCAN single point with band energies, 2 runs (9 atoms, 288 k-points): 19 s (bands at 207 k-points) and 29 s (bands at 320 k-points) on 16 vCPUs (AMD EPYC).", "BoltzTraP2, band interpolation and Boltzmann transport, 2 runs (9 atoms, 6 bands): 10 s (93 irreducible k-points) and 11 s (207 irreducible k-points) on 4 vCPUs (AMD EPYC).", "Together these used 16 vCPU-minutes."]}}